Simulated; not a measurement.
{"formula": "NiPt3", "space_group": "Pnma", "property": "magnetocrystalline anisotropy and orbital moments", "method": {"name": "r²SCAN with spin–orbit coupling, in the projected form, by second variation, summed by tetrahedra, without the spins' canting", "program": "dft", "known_error": "On 20 ferromagnetic metals in our tests, given their measured structures and orders, it had the measured easy direction for 16 and the anisotropy constant within a factor of two for 10, but another order can reverse its sign. r²SCAN has no unique form for spins that can tilt. On 60 random magnets with small cells, in the DFT code but with smearing, older PAW data and coarser k-meshes, the spin–orbit part in its multicollinear form, which we trust less, differed from the projected form's by a median of 21%, and had the other sign for 6."}, "notes": ["The anisotropy field is 2K/M, the magnetic hardness is √(K/μ₀M²), and the bound on the energy product is for a coercivity as large as that field.", "With so heavy an element, second variation can be a third off a self-consistent result.", "The anisotropy is for 0 K, and includes the dipolar energy. We haven't tested the orbital moments against measurements.", "An element's sites are numbered as they come in the structure.", "The remaining notes are on the crystal's structure and ground state.", "r²SCAN can give a metal moments that are too large, or that the real one lacks, and can choose the wrong order."], "structure": {"cell": {"a": 4.74, "b": 8.988, "c": 5.428}, "sites": [["Ni", "4c", 0.0926, 0.25, 0.1147], ["Pt", "4c", 0.082, 0.25, 0.6097], ["Pt", "8d", 0.2461, 0.5029, 0.8714]], "relaxed_in": "r²SCAN", "starting_structure": "a calculated one from the Alexandria database"}, "values": {"anisotropy_constant_MJ_per_m3": 4.3, "anisotropy_energy_meV_per_magnetic_atom": 1.6, "easy_axis": "c", "hard_axis": "b", "direction_is_clear_of_the_k_point_error": true, "anisotropy_field_T": 28, "magnetic_hardness_parameter": 5.94, "bound_on_the_energy_product_kJ_per_m3": 31, "spin_magnetisation_T": 0.39, "orbital_moments_μB": {"spins along c": {"Ni": 0.019, "Pt1": 0.078, "Pt2": 0.063}, "spins along a": {"Ni": 0.023, "Pt1": 0.078, "Pt2": 0.064}}}, "ground_state": {"method": "r²SCAN", "program": "dft", "energy_above_hull_meV_per_atom": 56, "magnetic_order": "ferromagnetic"}, "notes_on_the_results": {"notes": ["Spin–orbit coupling is added to the collinear state by second variation. In r²SCAN the spin moments within atomic spheres are Ni 1.18, Pt1 0.36, Pt2 0.25 μB. The magnetic atoms are taken to be those of Ni.", "The easiest direction is c. Spins along a cost 1.55 meV per magnetic atom more, and along b, the hardest, 2.96. The barrier between the first two is K = 4.30 MJ/m³, to within about 0.29 from the k-points and how they are summed.", "In meV per magnetic atom, the energy along a less that along c is made of +1.35 from spin–orbit coupling in second variation with smearing, +0.21 from removing the smearing and +0.00 from the dipolar fields between the atoms (without a sample's shape). Half the change in each element's spin–orbit energy is Ni −0.15, Pt +1.20. That splits what two elements cause together equally between them, and would add up to the first part if second order were exact.", "Orbital moments are means over a site's atoms, projected on orthogonalised (Löwdin) atomic orbitals, in second variation, and positive where parallel to the atom's spin.", "The dipolar part is summed over the spin density of the run without spin–orbit coupling. It leaves out each atom's field on itself, taking an atom to be all the points that lie nearest to it.", "In its projected form, r²SCAN sees the spin density only along the direction that is being tested, so a tilt of the spins away from that direction has no exchange field. Symmetry lets the spins cant when they lie along some of these directions. The projected form leaves out the energy of that canting, which can exceed the whole anisotropy, and reverse its sign.", "The finest k-mesh has 5,184 points. The directions' energies are summed on it by tetrahedra, which have no smearing but converge more slowly with the k-mesh. The density, the spin and orbital moments and the elements' shares have a Gaussian smearing of 0.1 eV. The PAW data and the cutoff, of 627 eV, are the defaults of the DFT code.", "The remaining notes are on the crystal's structure and ground state.", "Another structure of this formula, one built by analogy with a form of CoPt₃, in space group R-3m, lies 53 meV per atom below the crystal."]}, "run_times": {"this_property": ["r²SCAN single point (16 atoms, 192 k-points, spin-polarised): 2.0 min on 8 vCPUs (Intel Xeon).", "NumPy and SciPy, dipolar sum over the spin density: 14 s on 8 vCPUs (Intel Xeon).", "r²SCAN single point with force-theorem magnetic anisotropy, continued from the converged state, 2 runs (16 atoms, 192 k-points, spin-polarised): 15 min (1,536-point k-mesh for the non-self-consistent bands) and 34 min (5,184-point k-mesh for the non-self-consistent bands) on 8 vCPUs (Intel Xeon).", "Together these used 6.8 vCPU-hours."]}}